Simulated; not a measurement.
{"formula": "AuCd", "space_group": "Pmma", "property": "Seebeck coefficient against doping and temperature", "of": {"carriers": "electrons"}, "method": {"name": "Boltzmann equation at a constant relaxation time, on HSE06's bands with spin–orbit coupling, as our own script fitted them to its levels and r²SCAN's", "program": "The DFT code and BoltzTraP2 26.3.1", "known_error": "In our tests on five undoped semimetals at 300 K, it had the wrong sign in two, and missed the measured coefficients by 8 to 79 μV/K, while it gave another, Fe₂VAl, a false gap of about 1 eV. In later tests with the DFT code on ScAs and WSi₂, whose bands overlap by over 1 eV, it had the right signs, and missed their small coefficients by up to 7 μV/K. Our only test on a doped crystal whose bands overlap by over 0.1 eV in r²SCAN was Cu₃SbSe₄, which is really a semiconductor, and there it missed measured coefficients by up to 370 μV/K."}, "notes": ["Each mass is that of one parabolic band with as many electrons and the same conductivity or Seebeck coefficient. Those are of the electrons alone, and count the undoped crystal's own among them. The Seebeck mass is null where no such band was found.", "The values without an axis are for grains of all orientations side by side.", "While one sign of carrier conducts, the coefficient depends on how the relaxation time changes with energy, and not on its length. The second set of values has scattering in proportion to the density of states, which in doped crystals missed measurements by more, nearly always falling short, and sometimes had the wrong sign. Among undoped semimetals it had the measured sign in CoSi, NbP, NbAs, TaAs and ScAs, but on r²SCAN's bands not in Fe₂VAl.", "Doping only moves the Fermi level in the static crystal's bands, which is crude at 10²¹ per cm³. Phonon drag and polarons are left out, and whether the crystal can be so doped or so heated isn't calculated."], "caution": "Some of these results are doubtful; see the notes after them.", "values": {"seebeck_coefficient_microvolt_per_K": null}, "structure": {"cell": {"a": 4.764, "b": 3.232, "c": 4.888}, "sites": [["Au", "2e", 0.25, 0, 0.1994], ["Cd", "2f", 0.25, 0.5, 0.7048]], "relaxed_in": "r²SCAN", "starting_structure": "a measured one from the Crystallography Open Database"}, "ground_state": {"method": "r²SCAN", "program": "dft", "energy_above_hull_meV_per_atom": 0, "magnetic_order": "none"}, "notes_on_the_results": {"notes": ["The fit to HSE06's levels misses by more than our check allows. The interpolation misses further points by about 36 meV, which is more than our check allows. So the figures are only a guide, and aren't counted as this crystal's values.", "The bands are r²SCAN's, corrected by a fit to HSE06's own levels at 53 k-points. Near the edges the fit misses a point that is left out of it by about 56 meV, on average.", "The bands have an overlap of 6.20 eV, against an overlap of 5.29 eV in r²SCAN with spin–orbit coupling. A narrow gap or an overlap can change much with the method, and these results with it. HSE06 was made self-consistent on a thin k-mesh, which can widen a narrow gap by about 0.05 eV.", "Within 0.3 eV of their bottom, the conduction bands have minima at the zone-boundary point k = (0.5, 0, 0.5) (one valley). Here k is in the reciprocal axes of the conventional cell. Valleys with a barrier of under 15 meV between them count as one.", "BoltzTraP2 interpolated the bands from 625 k-points that symmetry leaves distinct, and misses further points in and around the overlap by about 36 meV.", "If the real crystal has a gap, even HSE06 may leave it too narrow or closed, since the structure was relaxed without one, which can move the bonds that set it.", "The undoped crystal's own electrons and holes change the coefficient by 10 μV/K or more up to 10²⁰ per cm³ at 300 K, up to 10²¹ at 600 K and up to 10²¹ at 900 K, and the second set's often at heavier doping and lower temperature too. Those values, of which some even have their sign reversed, hang on the overlap, and on giving electrons and holes the same relaxation time.", "The undoped values hang on the overlap, and the coefficient above all on the assumption that electrons and holes have the same relaxation time. At 600 and 900 K the two sets disagree even in its sign, so the bands alone don't settle it.", "No doping that was calculated gives the coefficient the carriers' own sign, so they have no power factor."]}, "run_times": {"this_property": ["r²SCAN+SOC single point with band energies, 9 runs (4 atoms, 648 k-points): from 6 s (bands at 50 k-points) to 19 s (bands at 137 k-points) on 16 vCPUs (AMD EPYC), summing to 1.9 min.", "Gaussian-process model of a hybrid's correction to the bands, 4 runs: 1 to 2 s each on 4 vCPUs (Intel Xeon), summing to 5 s.", "HSE06+SOC single point with band energies, 3 runs (4 atoms, 54 k-points, light settings): from 9 s (bands at 1 k-point) to 30 s (bands at 24 k-points) on 16 vCPUs (AMD EPYC), summing to 68 s.", "BoltzTraP2, band interpolation and Boltzmann transport (4 atoms, 13 bands, 625 irreducible k-points): 52 s on 4 vCPUs (Intel Xeon).", "BoltzTraP2, band interpolation and search for valleys (4 atoms, 13 bands, 625 irreducible k-points): 38 s on 4 vCPUs (Intel Xeon).", "Together these used 55 vCPU-minutes."]}}